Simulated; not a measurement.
{"formula": "TmCu3Mn4O12", "space_group": "Im-3", "property": "relaxed structure and formation energy", "method": {"name": "r²SCAN+U (U = 1.7 eV on Mn)", "program": "our DFT code", "known_error": "On oxides and halides with a U in our tests, it missed measured formation enthalpies by 0.03 eV per atom and volumes by 1% on average. Its competing phases and elements may have used any of our builds. Put on one zero, their energies agreed within 0.13 meV per atom in nine of ten, but about one magnetic run in fifty ended in another state."}, "notes": ["A learned potential took the relaxation's first steps, and DFT finished it. No distortion of lower symmetry was looked for, except any that an order of spins or orbitals brings, so the crystal may be unstable against one.", "The hull is built from a list of measured and predicted phases of these elements, in the same method. Most of those were relaxed by a learned potential and then loosely by DFT, which in a few left the potential's cell as it was.", "The energies of the metals with a U, and of O₂, F₂ and Cl₂, each have a shift that is fitted to measured formation enthalpies.", "The states at the Fermi level are averaged over about 0.1 eV.", "Our list of phases has no other structure of this formula, so none was compared.", "Tm is calculated as trivalent, with its 4f electrons held in the core, so their moment and levels are left out. Its PAW file is pslibrary's, regenerated with an added f projector that was set by agreement with VASP.", "r²SCAN+U can choose the wrong magnetic order, or give one to a crystal that really has none."], "caution": "Some of these results are doubtful; see the notes after them.", "structure": {"cell": {"a": 7.238}, "sites": [["Tm", "2a", 0, 0, 0], ["Cu", "6b", 0, 0.5, 0.5], ["Mn", "8c", 0.25, 0.25, 0.25], ["O", "24g", 0, 0.1761, 0.2966]], "relaxed_in": "r²SCAN+U (U = 1.7 eV on Mn)", "before_relaxation": {"source": "a calculated one from the Materials Project", "space_group": "Im-3", "cell": {"a": 7.394}, "sites": [["Tm", "2a", 0, 0, 0], ["Cu", "6b", 0, 0.5, 0.5], ["Mn", "8c", 0.25, 0.25, 0.25], ["O", "24g", 0, 0.1692, 0.3005]]}}, "values": {"formation_energy_eV_per_atom": -1.869, "energy_above_hull_meV_per_atom": 17, "band_gap_eV": 0.0, "states_at_fermi_level_per_eV_per_atom": 0.17, "unenhanced_sommerfeld_coefficient_mJ_per_K2_per_mol_of_atoms": 0.4, "density_g_per_cm3": 6.76, "volume_Å3_per_atom": 9.48, "magnetic_order_without_4f_moments": "ferrimagnetic", "kind_of_order_is_decided_in_this_method": true, "net_moment_without_4f_moments_μB_per_formula_unit": 10.0, "dimensions_of_bonding": 3, "is_polar": false, "nearest_neighbours_Å": {"Mn–O": 1.92, "Cu–O": 1.95, "Tm–O": 2.5}, "neighbours": {"Tm": "12 O at 2.50 Å [TmO₁₂ icosahedron]", "Cu": "8 O (4 at 1.95 and 4 at 2.77 Å) [CuO₄ square, angles 82 to 98°; 4 more O at 3.18 Å]", "Mn": "6 O at 1.92 Å [MnO₆ octahedron]", "O": "2 Mn at 1.92 Å, 2 Cu at 1.95 and 2.77 Å and 1 Tm at 2.50 Å"}, "shortest_distances_of_other_pairs_Å": {"Tm–Mn": 3.13, "Cu–Mn": 3.13, "Tm–Cu": 3.62, "Cu–Cu": 3.62, "Mn–Mn": 3.62}, "lowest_mixture_of_other_formulas": [{"formula": "TmMn2O5", "space_group": "Pbam", "share_of_atoms": 0.4, "formation_energy_eV_per_atom": -2.705, "structure_is_from": "the Materials Project"}, {"formula": "CuO", "space_group": "C2/c", "share_of_atoms": 0.3, "formation_energy_eV_per_atom": -0.845, "structure_is_from": "the Materials Project"}, {"formula": "MnO2", "space_group": "P4_2/mnm", "share_of_atoms": 0.3, "formation_energy_eV_per_atom": -1.836, "structure_is_from": "the Materials Project"}], "energy_above_that_mixture_meV_per_atom": 17}, "notes_on_the_results": {"notes": ["Through its 12 O, Tm shares faces with 8 Mn, edges with 6 Cu, and corners with 12 Cu. Through its 8 O, Cu shares edges with 2 Tm, 4 Cu and 8 Mn, and corners with 4 Tm. Through its 6 O, Mn shares faces with 2 Tm, edges with 6 Cu, and corners with 6 Mn (Mn–O–Mn 141°).", "The formation energy is relative to hcp Tm (taken without spin, though weak 5d moments would lower that metal by about 25 meV per atom in r²SCAN with 4f frozen), fcc Cu, Mn's fitted energy and O₂'s fitted energy.", "The relaxed crystal is itself among the listed phases, one from the Materials Project, and the Materials Project or the COD lists a sample in its space group.", "Holding 4f in the core leaves false steps in formation energy from one lanthanide to the next. In our tests against measurement, and relative to La₂O₃, the sesquioxides in plain r²SCAN are bound too weakly by 0.4 eV for each Pr, 0.25 for Nd and 0.1 for Sm, and too strongly by up to 0.1 for Tb to Er and 0.2 for Tm. Gd's and Lu's, with 4f in the valence, are 0.15 and 0.2 too weak on that scale. The steps are smaller in alloys. The energy above the hull mostly cancels these steps. r²SCAN binds monovalent Cu in oxides too weakly against divalent Cu and the metal, by about 0.1 eV for each Cu atom in our test against measurement. So it makes Cu₂O unstable against CuO and Cu, though the real one is stable. A frozen 4f shell overstates the lanthanides' contraction.", "Occupations of the d shells' natural orbitals, out of 1 for each spin, with U = 1.7 eV on Mn: Mn, majority 0.99 × 3, 0.57 × 2 and minority 0.27 × 2, 0.13, 0.11 × 2.", "The electrons with a U may settle in several states, and this is the lowest that a search found in this cell.", "The crystal comes out as a metal with its U, which suits insulators: a U favours moments, and an order of charges or orbitals that would open a gap can be missed."]}, "run_times": {"relaxation_and_ground_state": ["The learned potential PET-OMat, first guess at the structure, which DFT may not use (20 atoms): 6 s on 4 vCPUs (AMD EPYC).", "Our DFT code, r²SCAN+U single point, 11 runs (20 atoms): from 10 s (3×3×3 k-mesh, spin-polarised, light settings) to 21 s (6×6×6 k-mesh, spin-polarised, light settings) on 4 vCPUs (AMD EPYC), summing to 2.9 min.", "Our DFT code, r²SCAN+U single point, 14 runs (spin-polarised): from 12 s (20 atoms, 6×6×6 k-mesh, light settings) to 98 s (40 atoms, 108 k-points, light settings) on 16 vCPUs, summing to 7.2 min.", "Our DFT code, r²SCAN+U search for the lowest filling of the orbitals, 2 runs (20 atoms, 3×3×3 k-mesh, spin-polarised, light settings): 12 to 25 s each on 4 vCPUs (AMD EPYC).", "Our DFT code, r²SCAN+U single point, 4 runs (20 atoms, 4×4×4 k-mesh, spin-polarised): 54 to 62 s each on 4 vCPUs (AMD EPYC), summing to 3.8 min.", "Our DFT code, r²SCAN+U relaxation, 2 runs (20 atoms, 6×6×6 k-mesh, spin-polarised, 5 steps): 14 to 15 s each on 16 vCPUs (AMD EPYC).", "Our DFT code, r²SCAN+U single point with band energies, 3 runs (20 atoms, 8×8×8 k-mesh, spin-polarised): from 14 s (bands at 14 k-points) to 28 s (bands at 90 k-points) on 16 vCPUs (AMD EPYC), summing to 59 s.", "Together these used 2.8 vCPU-hours."]}}